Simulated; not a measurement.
{"formula": "BaZnGaF7", "space_group": "P2_1/c", "property": "band gap under pressure", "method": {"name": "r²SCAN, from cells of slightly less and more volume with the shape and atoms relaxed, at 0 K", "program": "dft", "known_error": "In our tests of r²SCAN on nine mostly stiff crystals without moments, the gap's dE/d ln V was on average 1.0 eV from the measured one and its dE/dP 7 meV per GPa, though a soft crystal's error per GPa can be many times that."}, "notes": ["The remaining notes are on the crystal's structure and ground state.", "The gap of a halide in r²SCAN is typically 25 to 35% too narrow, by our tests."], "structure": {"cell": {"a": 5.381, "b": 10.792, "c": 9.053, "beta": 94.91}, "sites": [["Ba", "4e", 0.2221, 0.1682, 0.0406], ["Zn", "4e", 0.1825, 0.5631, 0.1145], ["Ga", "4e", 0.31, 0.6204, 0.7388], ["F", "4e", 0.0152, 0.5209, 0.7254], ["F", "4e", 0.1106, 0.7329, 0.2096], ["F", "4e", 0.1509, 0.095, 0.5018], ["F", "4e", 0.2886, 0.5919, 0.5304], ["F", "4e", 0.3327, 0.6511, 0.9431], ["F", "4e", 0.4007, 0.2112, 0.7798], ["F", "4e", 0.4997, 0.5294, 0.2376]], "relaxed_in": "r²SCAN", "starting_structure": "a measured one from the Crystallography Open Database"}, "values": {"gap_slope_with_pressure_meV_per_GPa": 38.1, "gap_slope_with_log_volume_eV": -2.5, "least_direct_gap_slope_with_log_volume_eV": -2.69, "hydrostatic_bulk_modulus_GPa": 65.7}, "ground_state": {"method": "r²SCAN", "program": "dft", "energy_above_hull_meV_per_atom": 0, "band_gap_eV": 5.68, "magnetic_order": "none"}, "notes_on_the_results": {"notes": ["With 2% less and more volume (steps of 0.02 in ln V), and the shape and atoms relaxed, the pressure changes by +1.39 and −1.23 GPa, which is a bulk modulus of 65.7 GPa. Each 1% of volume changes a by 0.44%, b by 0.21% and c by 0.37%, and the angles too.", "The r²SCAN gap changes by +51 meV when squeezed and by −49 meV when stretched, so dE/d ln V is −2.50 eV and dE/dP is 38.1 meV per GPa.", "The least direct gap changes by +55 meV when squeezed and by −53 meV when stretched, so its dE/d ln V is −2.69 eV and its dE/dP is 41.0 meV per GPa."]}, "run_times": {"this_property": ["r²SCAN relaxation in a fixed cell, 7 runs (40 atoms, 84 k-points): from 27 s (1 step) to 61 s (5 steps) on 16 vCPUs (AMD EPYC), summing to 5.2 min.", "r²SCAN single point with band energies, 3 runs (40 atoms): from 17 s (24 k-points, bands at 28 k-points) to 20 s (20 k-points, bands at 27 k-points) on 16 vCPUs (AMD EPYC), summing to 54 s.", "Together these used 98 vCPU-minutes."]}}